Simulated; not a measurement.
{"material": "amorphous Ta₃₂Zr₃₁Hf₂₅Si₁₂ oxide", "nominal_atomic_percent": {"Hf": 7.91, "O": 68.35, "Si": 3.8, "Ta": 10.13, "Zr": 9.81}, "how_its_cells_were_made": "The learned potential PET-MAD-S 1.6 cooled 6 melts of about 100 atoms (starting temperature 4200 to 4400 K) at 93 to 98 K/ps, with its pressure corrected to DFT's, to 45% of their starting temperature, and then to 300 K in a few ps. VASP, in r²SCAN+rVV10 without spin, then relaxed each glass's atoms and volume at 0 K. Springs kept the hot anions from pairing. So fast a quench leaves more disorder than a real glass has, and the composition may really crystallise or unmix.", "cell": "Number 3 of 6. One cell's values scatter about the glass's.", "atoms_in_the_cell": {"Hf": 8, "O": 69, "Si": 4, "Ta": 10, "Zr": 10}, "structure": {"method": "A learned potential's quench, last relaxed in r²SCAN+rVV10 by our DFT code.", "cubic_cell_side_angstrom": 10.884, "positions_angstrom": {"Hf": [[5.17, 10.61, 6.3], [6.77, 7.62, 6.67], [1.59, 2.61, 8.44], [10.26, 5.06, 3.47], [8.34, 0.43, 1.48], [0.01, 7.12, 0.57], [9.19, 2.69, 6.43], [0.53, 8.41, 5.29]], "O": [[1.76, 1.87, 3.88], [7.54, 3.46, 7.21], [3.02, 6.28, 6.13], [1.14, 5.84, 2.13], [0.83, 4.76, 4.93], [5.71, 4.85, 3.1], [4.58, 1.67, 2.93], [8.83, 9.15, 1.91], [6.4, 3.56, 5.06], [2.82, 8.8, 8.66], [9.59, 6.28, 1.91], [5.32, 10.36, 8.42], [8.12, 5.55, 3.96], [0.42, 8.3, 9.59], [8.7, 4.19, 9.73], [2.85, 2.39, 9.97], [1.01, 9.95, 6.6], [10.67, 0.59, 1.82], [0.37, 1.19, 9.5], [3.94, 6.53, 2.44], [3.0, 3.86, 1.51], [9.67, 9.39, 4.7], [2.31, 10.51, 10.39], [5.31, 8.51, 10.58], [2.27, 2.67, 6.49], [5.59, 1.63, 6.72], [5.03, 8.7, 3.53], [2.16, 1.36, 1.35], [10.35, 6.97, 4.25], [0.72, 8.68, 1.55], [9.07, 7.5, 10.51], [3.49, 3.98, 4.44], [9.19, 2.1, 0.46], [7.6, 8.58, 8.91], [10.8, 1.51, 5.69], [6.29, 10.85, 4.54], [3.21, 10.0, 2.12], [8.67, 0.74, 3.59], [9.78, 9.77, 8.22], [0.46, 7.52, 7.11], [5.77, 3.55, 9.73], [8.32, 10.4, 10.53], [1.87, 6.5, 10.63], [7.61, 1.62, 9.14], [9.43, 3.36, 4.55], [6.97, 7.28, 1.76], [7.14, 4.6, 0.83], [10.87, 3.32, 2.36], [2.23, 8.1, 4.39], [2.3, 0.72, 7.86], [10.52, 6.0, 9.04], [3.72, 6.28, 8.69], [0.98, 10.39, 3.98], [4.88, 4.13, 7.23], [1.84, 4.69, 7.88], [7.14, 9.73, 6.74], [4.91, 8.49, 6.27], [3.63, 10.88, 5.13], [0.46, 3.84, 10.13], [4.52, 0.42, 10.87], [6.89, 1.82, 1.08], [5.97, 6.22, 5.33], [8.72, 7.17, 7.03], [7.44, 8.42, 4.74], [6.6, 10.16, 1.59], [4.63, 5.6, 0.08], [6.44, 6.27, 8.25], [10.41, 3.46, 7.83], [8.48, 0.79, 6.51]], "Si": [[6.65, 5.03, 4.42], [6.06, 3.15, 6.61], [10.15, 4.42, 9.16], [3.04, 1.06, 10.86]], "Ta": [[8.1, 10.35, 5.07], [1.4, 10.27, 2.19], [7.38, 2.92, 10.52], [2.78, 5.72, 1.26], [3.18, 2.77, 3.06], [2.34, 4.57, 5.94], [4.2, 9.68, 9.71], [5.93, 5.75, 1.5], [5.14, 5.16, 8.85], [9.51, 7.85, 8.59]], "Zr": [[7.91, 10.69, 8.48], [8.68, 7.71, 3.27], [7.41, 8.67, 0.22], [10.5, 1.77, 3.72], [4.05, 7.46, 4.65], [1.8, 6.81, 8.49], [1.89, 0.7, 5.78], [0.21, 2.26, 0.51], [0.99, 10.18, 8.67], [5.09, 10.48, 2.81]]}}, "density": {"method": "The volume that VASP's r²SCAN+rVV10 gave after the learned potential's quench.", "known_error": "It was 4% from the measured density (root mean square) in 45 oxide glasses and dense films.", "g_per_cm3": 6.91}, "thermal_conductivity": {"method": "Calculated by the harmonic theory of Allen and Feldman, in r²SCAN+rVV10 without spin, by our plane-wave PAW DFT code. That relaxed the cell's atoms again at its volume, to 0.003 eV/Å, and found its force constants by perturbation theory, at 500 eV and Γ. They were interpolated to 4×4×4 wavevectors, with the long-ranged forces of the Born charges. A mode's diffusivity sums its couplings to the others by the heat flux, and we gave that sum's delta function a Gaussian's standard deviation of 1.1 meV, which is four spacings of the lower half of the modes. The modes have Bose–Einstein statistics, and the structure is frozen at every temperature. Anharmonicity, the long free paths of sound waves, any electrons' heat and a film's interfaces are left out.", "known_error": "It usually reads low, and it failed its check on films. For about 55 bulk oxide glasses at room temperature, it gave a median 0.8 of the measured value, and 0.65 to 1.1 for eight in ten. About a quarter of those were measured as diffusivities, which we multiplied by our own heat capacities. For 19 oxide and nitride films the median was 0.8 too, but that range was 0.5 to 1.6, and it predicted the changes between one laboratory's films no better than assuming none. In–Zn and In–Ga–Zn oxides read 0.45 to 0.75, and no oxide of Hf or Zr could be checked. Other temperatures are nearly unchecked, and the cold values can be much lower still, as Si₃N₄'s was at 100 K.", "cautions": ["Some of these results are doubtful; see the notes after them."], "at_300_k_w_per_m_k": 0.756, "along_x_y_and_z_at_300_k_w_per_m_k": [0.731, 0.776, 0.761], "by_temperature_w_per_m_k": {"100 K": 0.383, "150 K": 0.524, "200 K": 0.626, "250 K": 0.701, "300 K": 0.756, "400 K": 0.827, "500 K": 0.868, "600 K": 0.894}, "notes_on_the_results": {"cautions": ["In this cell, some interpolated modes away from Γ are imaginary, and are left out."]}}, "dielectric_response": {"method": "Perturbation theory in r²SCAN+rVV10 by our DFT code, on a shifted 2×2×2 mesh, with the ions' part from the harmonic modes at Γ. One soft mode can dominate that part in a cell.", "known_error": "These weren't themselves checked against measurements. In 356 oxide cells both constants were a median 2% above those of a method in VASP, whose static constant erred by about 25% against measured oxides. That one was 1.6 to 1.8 times too high for five of nine films with much La or Zr, and only 0.4 to 0.6 of the four highest measured constants, those of Nb₂O₅, SrTa₂O₆, LaLuO₃ and a bismuth borate.", "electronic_dielectric_constant": 4.18, "static_dielectric_constant": 17.9, "mean_born_charges_e": {"Hf": 5.12, "O": -2.35, "Si": 3.62, "Ta": 5.47, "Zr": 5.2}}, "run_times": ["r²SCAN+rVV10 relaxation, perturbation theory with a field and Allen–Feldman sums in our DFT code (101 atoms): 634 s on 16 vCPUs (AMD EPYC)."]}